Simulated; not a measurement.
{"title": "On β-Si₃N₄(0001) with 6.0 F and 6.0 NH per nm², one Si atom takes 1 OiPr in exchange for the surface's halide", "sort": "ligand exchange", "process": "A model of a step in thermal atomic layer etching. Materials and reagents are varied systematically, so this pair needn't be a known or workable etch.", "surface": "β-Si₃N₄(0001) with 6.0 F and 6.0 NH per nm². The reacting atom is one of the top Si atoms, chosen for its bonds to F. It starts with 3 N and 1 F as neighbours, of which 1 F is terminal.", "notation": "Each energy is that of its equation's right side less the left, so it's negative where energy is released. What isn't in square brackets is a gas. OiPr is isopropoxide.", "series": [{"series": "On fluorides and fluorinated surfaces, a metal atom takes 1 OiPr in exchange for the surface's halide", "what_changes": "the surface", "here": "β-Si₃N₄(0001) with 6.0 F and 6.0 NH per nm²"}, {"series": "On β-Si₃N₄(0001) with 6.0 F and 6.0 NH per nm², one Si atom takes 1 of an anionic ligand in exchange for the surface's halide", "what_changes": "the ligand", "here": "OiPr"}], "method": {"slab": "The slab was cut from the bulk crystal, with five atomic planes. Its lowest layers are held at the bulk's places, and their cut bonds are capped with H. Its top was annealed with the learned potential PET-MAD-S 1.6, and r²SCAN+rVV10 then chose among several forms. For this record DFT relaxed all but the 60 held atoms of the slab's 141 (Si₄₅N₆₀H₂₇F₉), in a periodic cell of 13.16 by 13.16 Å at 120° (1.50 nm²) that is 27.5 Å high.", "dft": "Plane-wave PAW DFT in our DFT code, with a cutoff of 570 eV (around which the plane waves fade out), the Γ point alone, Gaussian smearing of 0.02 eV and a dipole correction. Each gas is one molecule in a box, at the same cutoff. Structures were converged on r²SCAN+rVV10's own forces, to 0.03 eV/Å unless a doubt says otherwise, by our optimiser, in which a learned potential only chooses the next point. Each energy is then a single point with a search for lower electronic states, magnetic ones included. The values in HSE06-D3(BJ), rev-vdW-DF2, RPBE and ωB97M-V are such single points on r²SCAN+rVV10's structures, and not those methods' own minima or saddles. RPBE has no dispersion term, so can put a state that dispersion binds, as it does a large adsorbed molecule, far too high.", "search": "Each changed surface was searched with the potential PET-MAD-S 1.6, learned from r²SCAN without spin, with D3(BJ) added, in 144 relaxations from random starts, short hot dynamics, ligands placed anew and hops of anions. Only forms in which every ligand is whole and bonded to the reacting atom, and no other metal atom has moved by over 1.6 Å, were counted. None was counted in which a bridge between two other Si has opened. Molecules' shapes and spins were searched with the learned potential OrbMol-v2. DFT relaxed the lowest one or few of each, and its own lowest is given. A lower form may exist."}, "known_errors": ["This sort missed our check against the temperatures at which chlorosilanes and TiCl₄ begin to etch fluoride powders, which tests only an order. Over 17 cases, the energy of an atom's whole removal from one flat face in r²SCAN+rVV10 put 28 of 38 like pairs (74%) in the measured order, where the mark was 75% and chance gives 50%. Those cases rest on seven slabs, and no other ligand or sort of surface was tested.", "A search with twice the effort and another seed led DFT to a form of one of the changed surfaces over 0.1 eV lower in 11 of 46 repeated cases (by up to 1.33 eV). Those repeats were made without any deeper search. On halides, slabs with 1.5 to 2.1 times the atoms changed 12 cases' energies by 0.076 eV on average (2.1% of their mean size), and by at most 0.22. VASP, on the same structures and where it found the same total moments, changed 26 cases' energies by 0.035 eV on average (1.3% of their mean size), and by at most 0.18. A finer k-mesh changed 24 cases' energies by 0.007 eV on average (0.2% of their mean size), and by at most 0.08.", "With two or more ligands on the atom, one search alone can miss a far lower form. ", "Molecules and crystals passed our check of the changes between like cases, against measured or tabulated enthalpies, which include the vibrations that these energies lack. r²SCAN+rVV10's mean errors, with their shares of the enthalpies' mean size, were 0.17 eV (5%) for 19 sublimations of halides, 0.10 eV (9%) for 13 gaseous dimers and adducts, 0.31 eV (33%) for 9 gas reactions that each exchange two to four F for Cl (half of it from InF₃ alone) and 0.33 eV (35%) for 4 reactions that form gaseous acetylacetonates. In the first two groups its values mostly lie above the enthalpies. On r²SCAN+rVV10's structures the four shares were 4, 8, 50 and 52% in HSE06-D3(BJ); 11, 10, 39 and 46% in rev-vdW-DF2; 43, 42, 41 and 53% in RPBE; 4, 5, 35 and 24% in ωB97M-V.", "Energies are electronic ones, extrapolated to no smearing, with no zero-point, thermal or entropy terms and no spin–orbit coupling. They hold for this slab and coverage, and the slab's size wasn't varied for this case.", "These are differences between minima. No barrier was calculated, nor any decomposition of the ligands, and each gas is the one written molecule, though some would condense or form larger ones."], "values": [{"quantity": "energy to take up the last ligand from its acid", "definition": "[the starting surface] + iPrOH → [the surface with 1 OiPr on its Si atom and 1 F fewer] + HF", "eV": {"r²SCAN+rVV10": 0.26, "HSE06-D3(BJ)": 0.14, "rev-vdW-DF2": 0.21, "RPBE": 0.68, "ωB97M-V": 0.16}, "agreement": "The 4 methods with dispersion agree on the sign, and span 0.12 eV, or 46% of r²SCAN+rVV10's value. RPBE, without dispersion, has the same sign as r²SCAN+rVV10."}], "states": {"about": "All of these are r²SCAN+rVV10's, unless a key names another method. An atom's number is its place in the cell, and a bonded neighbour is any atom within about 1.3 times the sum of the covalent radii. A slab's gap and edges are those of the whole thin slab at its k-points, surface states and underside included, so they aren't the material's own. The dipole is the whole cell's, and is positive where its positive end is on top. Numbers differ from state to state. Positions are those of the reacting atom, its ligands and their bonded neighbours, or of the atoms around a vacancy, with the vacuum along +z.", "each": [{"state": "the starting surface", "formula": "Si₄₅N₆₀H₂₇F₉", "bonded_neighbours_Å": {"Si85": "F133 1.59, N99 1.69, N94 1.71, N79 1.72"}, "bonds_that_tie_it_to_the_surface_Å": {"Si85": [1.69, 1.71, 1.72]}, "bader_charges_e": {"Si85": 3.27}, "gap_eV": {"r²SCAN+rVV10": 4.66, "HSE06-D3(BJ)": 5.05}, "band_edges_from_the_vacuum_eV": {"r²SCAN+rVV10": {"highest_filled": -6.26, "lowest_empty": -1.6}, "HSE06-D3(BJ)": {"highest_filled": -6.92, "lowest_empty": -1.87}}, "dipole_e_Å": -0.94, "positions_Å": "N79 2.00 1.40 11.54; Si85 1.55 2.22 12.98; N94 2.19 3.80 13.13; N99 -0.14 2.35 12.94; F133 2.05 1.40 14.25"}, {"state": "the surface with 1 OiPr on its Si atom and 1 F fewer", "formula": "Si₄₅C₃H₃₄N₆₀OF₈", "other_starts_relaxed_by_dft_lie_higher_by_eV": [0.13, 0.26], "bonded_neighbours_Å": {"Si85": "O141 1.64, N99 1.70, N79 1.73, N94 1.73"}, "bonds_that_tie_it_to_the_surface_Å": {"Si85": [1.7, 1.73, 1.73]}, "ligands'_bonds_to_metal_atoms_Å": ["OiPr: O141–Si85 1.64"], "rise_from_its_starting_place_Å": 0.02, "bader_charges_e": {"Si85": 3.25, "O141": -1.42, "sum over the ligands": -0.82}, "gap_eV": {"r²SCAN+rVV10": 4.66, "HSE06-D3(BJ)": 5.05}, "band_edges_from_the_vacuum_eV": {"r²SCAN+rVV10": {"highest_filled": -5.83, "lowest_empty": -1.17}, "HSE06-D3(BJ)": {"highest_filled": -6.49, "lowest_empty": -1.44}}, "dipole_e_Å": -0.58, "positions_Å": "N79 1.99 1.40 11.55; Si85 1.55 2.20 13.00; N94 2.19 3.80 13.13; N99 -0.14 2.37 12.94; O141 2.09 1.35 14.29; C142 1.72 1.72 15.64; C143 3.00 1.98 16.42; C144 0.88 0.60 16.22; H145 1.14 2.65 15.60; H146 3.56 2.81 15.99; H147 3.63 1.09 16.41; H148 2.77 2.23 17.46; H149 1.47 -0.32 16.29; H150 0.01 0.41 15.60; H151 0.54 0.87 17.23"}, {"state": "iPrOH", "formula": "C₃H₈O", "bonded_neighbours_Å": {"H1": "O2 0.96"}, "bader_charges_e": {"H1": 0.55, "O2": -1.11}}, {"state": "HF", "formula": "HF", "bonded_neighbours_Å": {"H1": "F2 0.92"}, "bader_charges_e": {"H1": 0.72, "F2": -0.72}}]}, "notes_on_the_results": {"doubts": ["The crystal's own narrow channels run straight through the slab, to its held back. Its lowest empty level lies at its back."]}, "run_times": ["r²SCAN+rVV10 relaxation in our DFT code, with the learned potential PET-MAD choosing the steps, 4 runs (141 to 151 atoms): 78 to 134 s each on 16 vCPUs (AMD EPYC, Intel Xeon).", "r²SCAN+rVV10 single point in our DFT code, with a search for lower electronic states, 4 runs (141 to 151 atoms): 74 to 350 s each on 16 vCPUs (AMD EPYC, Intel Xeon, Intel Xeon 6975P-C).", "search for low forms with the learned potential PET-MAD and D3(BJ) (141 atoms): 2,377 s on 32 vCPUs (Intel Xeon).", "rev-vdW-DF2 single point in our DFT code, with a search for lower electronic states, 2 runs (141 to 151 atoms): 42 to 205 s each on 16 vCPUs (AMD EPYC, Intel Xeon).", "RPBE single point in our DFT code, with a search for lower electronic states, 2 runs (141 to 151 atoms): 34 to 166 s each on 16 vCPUs (AMD EPYC, Intel Xeon).", "HSE06-D3(BJ) single point in our DFT code, with a search for lower electronic states (141 atoms): 18 s on one H200.", "ωB97M-V single point in our DFT code, with a search for lower electronic states (141 atoms): 32 s on one H200.", "search for low forms with the learned potential PET-MAD and D3(BJ) (151 atoms): 1,488 s on 16 vCPUs (AMD EPYC).", "HSE06-D3(BJ) single point in our DFT code, with a search for lower electronic states (151 atoms): 427 s on 16 vCPUs (AMD EPYC 9755).", "ωB97M-V single point in our DFT code, with a search for lower electronic states (151 atoms): 881 s on 16 vCPUs (Intel Xeon 6975P-C).", "search for a molecule's low forms with the learned potential OrbMol-v2, 2 runs (2 to 12 atoms): 16 to 19 s each on 8 vCPUs (AMD EPYC).", "r²SCAN+rVV10 relaxation of a molecule in our DFT code, with the learned potential OrbMol-v2 choosing the steps, 2 runs (2 to 12 atoms): 12 to 18 s each on 16 vCPUs (AMD EPYC).", "r²SCAN+rVV10 single point of a molecule in our DFT code, with a search for lower electronic states, 2 runs (2 to 12 atoms): 32 to 40 s each on 8 vCPUs (AMD EPYC).", "rev-vdW-DF2 single point of a molecule in our DFT code, with a search for lower electronic states, 2 runs (2 to 12 atoms): 18 to 24 s each on 8 vCPUs (AMD EPYC).", "RPBE single point of a molecule in our DFT code, with a search for lower electronic states, 2 runs (2 to 12 atoms): 9 to 14 s each on 8 vCPUs (AMD EPYC).", "HSE06-D3(BJ) single point of a molecule in our DFT code, with a search for lower electronic states, 2 runs (2 to 12 atoms): 19 to 32 s each on 8 vCPUs (AMD EPYC).", "a run of our DFT code that needed more memory (12 atoms): 41 s on 8 vCPUs (AMD EPYC).", "ωB97M-V single point of a molecule in our DFT code, with a search for lower electronic states (12 atoms): 16 s on one H200.", "ωB97M-V single point of a molecule in our DFT code, with a search for lower electronic states (2 atoms): 66 s on 8 vCPUs (AMD EPYC)."]}